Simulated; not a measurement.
{"formula": "Nb3SnB2", "space_group": "P6_3/mmc", "property": "plasma frequency and Fermi velocity", "method": {"name": "r²SCAN", "program": "The DFT code and BoltzTraP2 26.3.1", "known_error": "In our tests on 28 metals, its plasma frequencies missed the measured ones by 13% in the median and were mostly too high, most of all in the magnets Fe and FeSn, at 1.7 and 2.6 times the measured."}, "notes": ["BoltzTraP2 interpolated the bands from 588 irreducible k-points. The sums over the Fermi surface are at 300 K, without spin–orbit coupling. The plasma frequency is Drude's, unscreened. All electrons are taken to have one mean free path λ, which isn't calculated. Correlations that make electrons heavier are left out."], "structure": {"cell": {"a": 3.288, "c": 19.246}, "sites": [["Nb", "2a", 0, 0, 0], ["Nb", "4f", "1/3", "2/3", 0.1317], ["Sn", "2b", 0, 0, 0.25], ["B", "4f", "1/3", "2/3", 0.5699]], "relaxed_in": "r²SCAN", "starting_structure": "a calculated one from the Open Quantum Materials Database"}, "values": {"plasma_frequency_eV": 4.05, "rms_fermi_velocity_1e5_m_per_s": 5.65, "resistivity_times_mean_free_path_1e-16_ohm_m2": 19.3, "lowest_plasma_frequency_eV": 2.88, "highest_plasma_frequency_eV": 4.53, "resistivity_times_mean_free_path_along_best_axis_1e-16_ohm_m2": 15.6, "resistivity_times_mean_free_path_along_worst_axis_1e-16_ohm_m2": 37.4}, "ground_state": {"method": "r²SCAN", "program": "dft", "energy_above_hull_meV_per_atom": 60, "magnetic_order": "none"}, "notes_on_the_results": {"notes": ["The plasma frequency is 4.53 eV in the ab plane and 2.88 along c, with a root mean square of 4.05. On their own k-mesh, these sums have 0.30 states per eV and atom at the Fermi level.", "The resistivity times λ is 15.6 × 10⁻¹⁶ Ω m² in the ab plane and 37.4 along c, with a harmonic mean of 19.3."]}, "run_times": {"this_property": ["r²SCAN single point with band energies (12 atoms, 288 k-points, bands at 48 k-points): 17 s on 4 vCPUs (AMD EPYC).", "r²SCAN single point with band energies, 6 runs (12 atoms, 288 k-points): from 8 s (bands at 132 k-points) to 24 s (bands at 320 k-points) on 16 vCPUs, summing to 79 s.", "BoltzTraP2, band interpolation and Boltzmann transport, 4 runs (12 atoms, 8 bands): from 7 s (48 irreducible k-points) to 9 s (588 irreducible k-points) on 4 vCPUs (AMD EPYC), summing to 31 s.", "Together these used 24 vCPU-minutes."]}}